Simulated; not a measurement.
{"material": "amorphous SiO₂/largely crystalline HfO₂ with an oxide layer of 75% Ga and 25% Sm", "family": "dipole layers between amorphous silica and largely crystalline hafnia", "design": {"dopant": "Ga", "codopant": "Sm", "share": 25}, "added_cations_1e14_per_cm2": {"Ga": 5.44, "Sm": 1.81}, "method": "Learned potentials made this structure. NEP89 quenched the two films, and PET-MAD relaxed them, and then, with every mass set to 25 u, melted the middle of the stack at 5000 K, held it at 3200 K for 4.5 ps, cooled it to 1400 K in 9 ps and then to 100 K, and relaxed it. r²SCAN in our DFT code at 500 eV (PAW, Γ point, dipole correction) then relaxed it for up to 12 steps, towards 0.12 eV/Å. Atoms tagged 0 stayed where the potentials put them, and those tagged 2 moved as one body. The undoped stacks' and crystalline oxides' values were calculated beforehand in our DFT code, with the same PAW files. A threshold shift is the vacuum step of a blank, which is the same stack with a layer of HfO₂, less this stack's. The learned potential is poor for open 4f shells, so it melted Y in place of Sm, and only the DFT relaxation tells the two apart. There Sm is trivalent, with its 4f electrons held in the core, so their levels are left out of the gap.", "check_against_measurements": "This method missed its check: for six elements, differences between mean shifts were 0.32 V off, where 0.25 was allowed and predicting no change gives 0.44. That supports a large change's direction, and not its size. The other quantities are unchecked. No measured shift was compared for Ga. No measured shift was compared for Sm.", "limits": "There is no silicon channel, gate metal or fixed charge, and the layer was put at the interface by hand. The potentials have no explicit long-range electrostatics. PET-MAD's energies favour large dipoles more than r²SCAN's do, so it probably exaggerates differences between layers. The slab's free faces can set its gap. The melt's height is fixed by an assumed volume for each oxide, which the added thickness mostly repeats.", "note": "This is one small glass. Its step scatters from glass to glass by 0.6 to 1.2 V, depending on the layer, so only the mean of many is a prediction. A state's shares are as our DFT code divides it among the atoms, and another division would give other shares.", "caution": "Some of these results are doubtful; see the notes after them.", "zero_of_the_shifts": "The blank only adds HfO₂ to HfO₂, which should shift nothing, yet its vacuum step lies 0.26 ± 0.05 V from that of the stack with no layer, for an unknown cause. So the zero of these shifts is unsure by about that much, and those from the blank were mostly more negative than the measured ones. This layer's mean shift is negative from the blank and positive from the stack with no layer, so the calculation doesn't show which way it moves a threshold.", "threshold_shift_of_all_cells_V": {"mean": -0.118, "standard_error": 0.086, "cells": 127, "mean_from_the_stack_with_no_layer": 0.145}, "r2SCAN": {"vacuum_step_hafnia_less_silica_eV": -2.336, "slab_gap_eV": 3.457, "highest_filled_state_shares": {"Si": 0.03, "O": 0.95, "Hf": 0.0, "Ga": 0.02, "Sm": 0.0}, "lowest_empty_state_shares": {"Si": 0.01, "O": 0.52, "Hf": 0.12, "Ga": 0.33, "Sm": 0.02}, "threshold_shift_V": 0.244, "largest_force_left_eV_per_angstrom": 0.104, "dopants": {"Ga": {"effective_coordination_number": 3.83, "oxygen_bond_angstrom": 1.845, "share_of_its_oxygens_on_Si": 0.47, "share_of_its_oxygens_on_Hf": 0.42}, "Sm": {"effective_coordination_number": 6.03, "oxygen_bond_angstrom": 2.327, "share_of_its_oxygens_on_Si": 0.46, "share_of_its_oxygens_on_Hf": 0.62}}, "Si_O_Si_bridges": 42, "oxygens_on_one_Si": 12, "O_O_bonds": 0}, "structure_from_the_learned_potentials": {"cell_angstrom": [10.5, 10.5, 29.0], "elements": "Si O Si Si Si O O O O Si O O Si O O O O O Si O O Si O O Si Si O Si O Si O O O O Si O O Si O Si O O O Si Si O Si Si Si O Si O O O Si O O O O O O O O Si O O O O O Si O O O Hf Hf Hf Hf Hf Hf O Hf O Hf O O O O O Hf Hf O O O O Hf O O O Hf O O O O O Hf O O O O Hf Hf Hf Hf O O O O O O O O Hf O Hf O O O Hf O O O O Hf O O O O Hf O Hf O O Hf O O O Ga Ga O O O Sm Ga Ga O Sm O O Ga O O O O Ga", "tags": "11110110001110111110001100100110001001000111100100111100011001000011011112122121111121212221122221111212121121221211221111211221112211222222122211111111111111111111", "positions_angstrom": [[8.304, 8.867, 12.099], [8.374, 7.911, 13.388], [5.566, 9.08, 10.978], [2.613, 7.847, 9.493], [8.864, 7.868, 6.482], [2.241, 2.609, 13.736], [1.968, 7.543, 10.924], [5.533, 2.681, 6.819], [7.373, 4.471, 6.179], [2.384, 2.802, 9.035], [6.402, 9.986, 14.837], [9.294, 4.08, 10.492], [5.079, 4.879, 11.935], [10.433, 10.126, 8.71], [5.203, 0.098, 10.594], [8.727, 1.173, 9.991], [8.646, 8.211, 10.652], [3.172, 1.607, 9.823], [7.702, 7.539, 9.493], [9.747, 3.645, 5.53], [7.304, 3.575, 8.623], [9.928, 2.061, 5.91], [5.579, 6.145, 12.765], [3.126, 7.685, 13.949], [4.35, 5.27, 8.939], [6.373, 3.944, 7.329], [3.245, 9.381, 9.433], [0.784, 9.171, 7.698], [3.167, 4.187, 8.82], [2.241, 4.109, 13.148], [0.943, 4.371, 12.174], [6.188, 0.344, 5.8], [8.029, 0.079, 7.646], [1.421, 7.861, 8.383], [0.183, 3.466, 11.086], [2.064, 2.247, 7.571], [4.922, 0.519, 8.153], [7.031, 3.162, 13.522], [10.311, 8.581, 6.561], [8.949, 4.845, 6.312], [3.718, 6.763, 9.018], [3.63, 6.247, 18.073], [6.69, 9.178, 12.153], [8.483, 4.583, 9.184], [4.05, 0.289, 9.477], [1.906, 10.106, 7.014], [2.13, 1.106, 6.438], [8.989, 1.3, 11.634], [5.07, 1.144, 6.653], [5.334, 5.141, 7.67], [5.355, 0.767, 14.68], [9.039, 10.296, 12.246], [6.2, 2.099, 14.458], [7.749, 5.942, 9.666], [7.746, 10.481, 6.04], [3.649, 1.097, 5.854], [9.071, 6.394, 5.807], [5.151, 5.021, 10.321], [6.068, 3.669, 12.35], [9.815, 1.931, 7.539], [0.899, 1.515, 5.439], [10.422, 2.024, 11.779], [9.45, 4.824, 7.869], [9.256, 0.728, 8.478], [8.181, 7.773, 7.967], [7.981, 8.925, 5.6], [4.172, 0.264, 13.75], [8.066, 2.206, 12.659], [8.751, 1.072, 5.323], [1.946, 6.768, 14.645], [6.222, 8.191, 9.773], [1.041, 3.177, 9.774], [0.387, 0.702, 17.981], [7.056, 9.102, 23.248], [5.329, 7.309, 17.982], [8.806, 6.517, 22.149], [5.304, 1.266, 22.147], [3.577, 4.84, 19.556], [5.304, 6.515, 22.15], [7.08, 6.033, 17.886], [7.033, 4.767, 19.537], [7.478, 4.334, 14.594], [8.79, 2.252, 18.265], [1.928, 8.89, 19.628], [1.803, 10.396, 23.618], [8.844, 0.957, 19.892], [0.059, 5.109, 21.67], [1.823, 6.209, 19.966], [0.055, 9.104, 23.249], [1.804, 6.516, 22.154], [0.052, 10.358, 21.665], [1.736, 0.938, 20.11], [1.788, 3.695, 19.987], [3.553, 10.353, 21.663], [0.055, 3.852, 23.251], [7.056, 2.379, 21.859], [1.802, 2.702, 23.674], [3.365, 3.426, 18.014], [8.92, 7.334, 18.217], [5.375, 8.854, 19.434], [8.772, 6.227, 19.955], [8.806, 7.953, 23.676], [0.077, 3.277, 18.055], [5.304, 10.394, 23.619], [7.091, 10.007, 19.562], [0.056, 7.634, 21.859], [8.794, 3.686, 19.81], [7.119, 0.745, 17.929], [8.803, 10.395, 23.623], [3.644, 9.972, 19.613], [8.806, 1.266, 22.148], [3.555, 9.102, 23.247], [0.119, 9.948, 19.572], [1.805, 7.956, 23.677], [7.301, 8.716, 17.642], [5.745, 6.905, 15.879], [7.057, 10.352, 21.663], [3.554, 7.628, 21.861], [5.301, 3.726, 19.751], [0.058, 8.589, 17.967], [1.828, 7.097, 16.199], [7.744, 10.159, 16.277], [0.054, 2.386, 21.856], [1.786, 2.286, 18.576], [8.745, 6.766, 16.061], [7.056, 7.629, 21.86], [8.802, 5.144, 23.62], [1.771, 7.333, 18.151], [8.794, 8.89, 19.723], [9.496, 9.397, 15.57], [5.305, 2.702, 23.673], [3.551, 5.101, 21.667], [0.042, 4.778, 19.605], [5.318, 0.867, 19.975], [7.052, 5.103, 21.665], [3.554, 2.379, 21.86], [5.303, 5.143, 23.623], [3.554, 3.85, 23.25], [8.806, 2.703, 23.676], [1.802, 1.268, 22.145], [7.162, 3.365, 17.907], [5.305, 7.953, 23.674], [7.055, 3.85, 23.248], [1.805, 5.145, 23.63], [3.26, 0.813, 18.156], [1.685, 10.084, 12.587], [3.283, 10.325, 16.562], [7.209, 5.734, 15.799], [2.184, 5.186, 14.364], [0.61, 7.287, 13.895], [3.56, 4.407, 12.271], [5.387, 7.895, 13.806], [0.118, 0.246, 16.189], [2.393, 0.834, 13.602], [5.399, 6.256, 19.899], [5.245, 2.208, 18.135], [0.074, 6.08, 18.092], [9.028, 1.287, 16.304], [2.523, 8.527, 12.327], [4.752, 0.912, 16.189], [4.364, 8.45, 11.823], [1.831, 0.296, 15.51], [3.645, 8.797, 17.523], [9.593, 7.691, 14.712]]}, "structure_after_r2SCAN": {"cell_angstrom": [10.5, 10.5, 29.0], "elements": "Si O Si Si Si O O O O Si O O Si O O O O O Si O O Si O O Si Si O Si O Si O O O O Si O O Si O Si O O O Si Si O Si Si Si O Si O O O Si O O O O O O O O Si O O O O O Si O O O Hf Hf Hf Hf Hf Hf O Hf O Hf O O O O O Hf Hf O O O O Hf O O O Hf O O O O O Hf O O O O Hf Hf Hf Hf O O O O O O O O Hf O Hf O O O Hf O O O O Hf O O O O Hf O Hf O O Hf O O O Ga Ga O O O Sm Ga Ga O Sm O O Ga O O O O Ga", "tags": "11110110001110111110001100100110001001000111100100111100011001000011011112122121111121212221122221111212121121221211221111211221112211222222122211111111111111111111", "positions_angstrom": [[8.384, 8.757, 12.049], [8.471, 7.755, 13.312], [5.608, 9.006, 10.923], [2.608, 7.836, 9.482], [8.864, 7.868, 6.482], [2.443, 2.388, 13.659], [1.962, 7.456, 10.895], [5.533, 2.681, 6.819], [7.373, 4.471, 6.179], [2.384, 2.802, 9.035], [6.764, 9.757, 14.663], [9.298, 4.013, 10.502], [5.108, 4.645, 11.854], [10.433, 10.126, 8.71], [5.205, 0.03, 10.6], [8.708, 1.111, 9.983], [8.719, 8.147, 10.595], [3.186, 1.604, 9.827], [7.735, 7.49, 9.47], [9.747, 3.645, 5.53], [7.304, 3.575, 8.623], [9.928, 2.061, 5.91], [5.706, 5.843, 12.714], [3.263, 7.477, 13.884], [4.35, 5.27, 8.939], [6.373, 3.944, 7.329], [3.227, 9.377, 9.452], [0.784, 9.171, 7.698], [3.167, 4.187, 8.82], [2.334, 3.894, 13.095], [0.953, 4.189, 12.258], [6.188, 0.344, 5.8], [8.029, 0.079, 7.646], [1.421, 7.861, 8.383], [0.18, 3.379, 11.097], [2.064, 2.247, 7.571], [4.922, 0.519, 8.153], [7.033, 2.933, 13.442], [10.311, 8.581, 6.561], [8.949, 4.845, 6.312], [3.718, 6.763, 9.018], [3.885, 5.782, 17.944], [6.77, 9.068, 12.076], [8.503, 4.548, 9.186], [4.056, 0.275, 9.48], [1.906, 10.106, 7.014], [2.13, 1.106, 6.438], [9.036, 1.161, 11.597], [5.07, 1.144, 6.653], [5.334, 5.141, 7.67], [5.617, 0.442, 14.562], [9.138, 10.168, 12.228], [6.291, 1.886, 14.48], [7.781, 5.904, 9.686], [7.746, 10.481, 6.04], [3.649, 1.097, 5.854], [9.071, 6.394, 5.807], [5.206, 4.931, 10.269], [5.973, 3.348, 12.31], [9.815, 1.931, 7.539], [0.899, 1.515, 5.439], [10.449, 1.91, 11.74], [9.45, 4.824, 7.869], [9.256, 0.728, 8.478], [8.181, 7.773, 7.967], [7.981, 8.925, 5.6], [4.435, 0.0, 13.599], [8.075, 2.018, 12.595], [8.751, 1.072, 5.323], [2.112, 6.507, 14.545], [6.262, 8.149, 9.71], [1.047, 3.164, 9.785], [0.649, 0.23, 17.855], [7.366, 8.551, 23.121], [5.58, 6.858, 17.881], [9.116, 5.967, 22.022], [5.614, 0.715, 22.019], [3.859, 4.35, 19.418], [5.614, 5.964, 22.023], [7.343, 5.581, 17.744], [7.344, 4.285, 19.402], [7.572, 4.103, 14.443], [9.109, 1.775, 18.169], [2.229, 8.395, 19.508], [2.113, 9.846, 23.49], [9.166, 0.44, 19.784], [0.369, 4.558, 21.542], [2.106, 5.693, 19.85], [0.365, 8.553, 23.122], [2.114, 5.965, 22.026], [0.362, 9.807, 21.537], [2.032, 0.432, 19.981], [2.087, 3.185, 19.881], [3.863, 9.802, 21.535], [0.365, 3.301, 23.123], [7.366, 1.828, 21.731], [2.112, 2.152, 23.547], [3.617, 2.983, 17.873], [9.207, 6.869, 18.084], [5.671, 8.367, 19.325], [9.061, 5.712, 19.812], [9.116, 7.402, 23.549], [0.378, 2.808, 17.944], [5.614, 9.843, 23.492], [7.394, 9.506, 19.425], [0.366, 7.084, 21.731], [9.1, 3.175, 19.721], [7.473, 0.293, 17.816], [9.113, 9.844, 23.496], [3.939, 9.496, 19.479], [9.116, 0.716, 22.021], [3.865, 8.551, 23.12], [0.404, 9.461, 19.45], [2.115, 7.405, 23.55], [7.609, 8.287, 17.516], [5.978, 6.587, 15.815], [7.367, 9.801, 21.536], [3.864, 7.077, 21.734], [5.597, 3.258, 19.617], [0.323, 8.111, 17.894], [2.0, 6.878, 16.087], [8.054, 9.747, 16.151], [0.364, 1.835, 21.728], [2.073, 1.806, 18.454], [8.992, 6.388, 15.906], [7.366, 7.078, 21.732], [9.112, 4.593, 23.493], [2.035, 6.867, 18.051], [9.07, 8.375, 19.626], [9.813, 8.997, 15.474], [5.615, 2.151, 23.546], [3.861, 4.55, 21.54], [0.339, 4.282, 19.469], [5.621, 0.362, 19.844], [7.362, 4.552, 21.538], [3.864, 1.828, 21.732], [5.613, 4.593, 23.496], [3.863, 3.3, 23.123], [9.116, 2.152, 23.549], [2.112, 0.717, 22.018], [7.522, 2.934, 17.782], [5.615, 7.402, 23.546], [7.365, 3.299, 23.121], [2.115, 4.594, 23.502], [3.532, 0.34, 18.034], [1.828, 9.918, 12.573], [3.517, 9.846, 16.448], [7.424, 5.41, 15.705], [2.395, 4.925, 14.352], [0.781, 6.939, 13.733], [3.546, 4.272, 12.101], [5.573, 7.662, 13.726], [0.403, -0.11, 16.027], [2.656, 0.626, 13.536], [5.688, 5.76, 19.775], [5.558, 1.751, 17.941], [0.361, 5.598, 17.955], [9.316, 0.895, 16.167], [2.628, 8.344, 12.294], [5.016, 0.354, 16.071], [4.449, 8.259, 11.73], [2.131, -0.009, 15.42], [3.943, 8.347, 17.427], [9.764, 7.35, 14.534]]}, "notes_on_the_results": {"known_limit": "Where our DFT code holds a lanthanide's 4f shell in the core, it uses pslibrary's PAW files with an added f projector. That projector was set by agreement with VASP, so a repeat in VASP isn't wholly independent. "}, "run_times": ["melt and quench of 2 cells with the learned potential PET-MAD, 64 runs (164 atoms): 2,119 to 5,181 s each on 4 vCPUs (AMD EPYC, Intel Xeon).", "r²SCAN relaxation in our DFT code, 128 runs (164 atoms): 123 to 855 s each on 16 vCPUs (AMD EPYC, Intel Xeon).", "HSE06 single point in our DFT code, 4 runs (164 atoms): 440 to 937 s each on 16 vCPUs (AMD EPYC, Intel Xeon)."]}